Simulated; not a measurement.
{"formula": "Li2YPO", "space_group": "P4/mmm", "property": "effective masses", "method": {"name": "r²SCAN without spin–orbit coupling or phonons, as the bare bands' conductivity masses, averaged over each edge's carriers at 300 K", "program": "The DFT code and BoltzTraP2 26.3.1"}, "notes": ["A carrier's mass is the harmonic mean over directions.", "The distance to the next band is the least at one k-point, among the states within 0.1 eV of the edge.", "Values are capped at 50 mₑ. A heavier mass is only rough, and the interpolation's noise can make it far too light."], "caution": "Some of these results are doubtful; see the notes after them.", "values": {"electron_mass_mₑ": 0.089, "electron_masses_by_direction_mₑ": {"in the ab plane": 0.059, "along c": 9.6}, "electron_density_of_states_mass_mₑ": 0.27, "effective_density_of_conduction_states_at_300_K_per_cm3": 3.6e+18, "conduction_bottom_at": "Z", "distance_to_the_next_conduction_band_eV": 2.71, "hole_mass_mₑ": 0.19, "hole_masses_by_direction_mₑ": {"in the ab plane": 0.12, "along c": "over 50"}, "hole_density_of_states_mass_mₑ": 1.4, "effective_density_of_valence_states_at_300_K_per_cm3": 4.3e+19, "valence_top_at": "Γ", "distance_to_the_next_valence_band_eV": 0.0}, "structure": {"cell": {"a": 4.001, "c": 4.57}, "sites": [["Li", "2e", 0, 0.5, 0.5], ["Y", "1a", 0, 0, 0], ["P", "1c", 0.5, 0.5, 0], ["O", "1b", 0, 0, 0.5]], "relaxed_in": "r²SCAN", "starting_structure": "a calculated one from the Alexandria database"}, "ground_state": {"method": "r²SCAN", "program": "dft", "energy_above_hull_meV_per_atom": 30, "magnetic_order": "none"}, "notes_on_the_results": {"notes": ["The valence band comes within 0.02 eV of its top at Z too.", "Holes, whose edge lies at Γ: 0.12 mₑ in the ab plane and 120 along c, with a harmonic mean of 0.19. Their band comes within 0.02 eV of that edge at Z, where the gap counts as direct. Their density-of-states mass, with all bands and valleys, is 1.44 mₑ. Two bands meet at the edge, to within 5 meV.", "The gap of these bands, 0.29 eV, is well under HSE06's with spin–orbit coupling, 0.52, so a light band's mass is probably too light.", "The remaining notes are on the crystal's structure and ground state.", "In r²SCAN, a gap as narrow as this crystal's is often half the real one, or less."], "on_the_method": {"known_error": "These bands' gap is far from HSE06's, which our tests don't cover, and a light band's mass can then be off by a factor of two or more."}}, "run_times": {"this_property": ["r²SCAN single point with band energies, 6 runs (5 atoms, 288 k-points): from 7 s (bands at 84 k-points) to 13 s (bands at 320 k-points) on 4 vCPUs (Intel Xeon), summing to 52 s.", "BoltzTraP2, band interpolation and Boltzmann transport (5 atoms, 3 bands, 569 irreducible k-points): 39 s on 4 vCPUs (AMD EPYC).", "Together these used 6.1 vCPU-minutes."]}}